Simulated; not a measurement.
{"formula": "IrSbP", "space_group": "P2_1/c", "property": "surface energy and band edges", "of": {"face": "(1 0 0)", "termination": "Sb, with Ir at 0.79 Å beneath it as cut"}, "method": {"name": "r²SCAN on a slab, with HSE06 for the band edges that are marked so", "program": "dft", "known_error": "In our tests on ten faces, ionisation energies were on average 0.4 eV off in HSE06 and 0.8 in r²SCAN, and up to 1.1 and 1.7 too low (MgO), and seven faces' affinities 0.3 and 0.4 eV off on average, and up to 0.9 and 1.2; the surface energy is untested."}, "notes": ["The band edges given are the crystal's own.", "The surface stress is rough: in our test on one face of a metal, it went from 0.8 to 1.9 N/m with the mesh and the thickness.", "The cut breaks 10.3 Ir–Sb (2.69 Å) bonds per nm², for the two new faces together.", "The slab is bare and stoichiometric. A learned potential (PET-OMat) chose its cut and starting positions, from which r²SCAN relaxed it, with its middle held. A reconstruction may have been missed.", "The values leave out spin–orbit coupling."], "caution": "Some of these results are doubtful; see the notes after them.", "values": {"surface_energy_J_per_m2": 1.25, "ionisation_energy_eV": 5.04, "electron_affinity_eV": 3.95, "ionisation_energy_hse06_eV": 5.14, "electron_affinity_hse06_eV": 3.68, "work_function_eV": 5.09, "gap_at_face_eV": 0.0, "tensile_surface_stress_averaged_over_directions_N_per_m": 1.6, "outer_atoms_move_out_from_slab_middle_A": {"Sb": 0.03}}, "structure": {"cell": {"a": 6.246, "b": 6.19, "c": 6.265, "beta": 112.44}, "sites": [["Ir", "4e", 0.2058, 0.0168, 0.2018], ["Sb", "4e", 0.3434, 0.623, 0.1372], ["P", "4e", 0.1487, 0.136, 0.8254]], "relaxed_in": "r²SCAN", "starting_structure": "a calculated one from the Alexandria database", "slab": {"atoms": 36, "thickness_A": 17.3, "surface_cell": {"a": 6.19, "b": 6.26, "gamma": 90.0}}}, "ground_state": {"method": "r²SCAN", "program": "dft", "energy_above_hull_meV_per_atom": 0, "magnetic_order": "none"}, "notes_on_the_results": {"notes": ["The face has states of its own at the Fermi level. Moments or a larger reconstruction could open a gap and lower the energy.", "The band edges in HSE06 rest on its gap for the crystal, of 1.46 eV. In our tests on eight semiconductors of Ru or Ir, HSE06's gaps were 0.3 eV wider than measured on average, and r²SCAN's were the nearer in six.", "HSE06 was run on a mesh that is coarse for a slab with no gap, so its band edges are less sure.", "The remaining notes are on the crystal's structure and ground state.", "Without spin–orbit coupling, a narrow gap in r²SCAN of a compound of Sb, Te, Hg or Tl can be too wide as well as too narrow."]}, "run_times": {"this_property": ["The learned potential PET-OMat, first guess at the structure, which DFT may not use (12 atoms): 9 s on 4 vCPUs (Intel Xeon).", "The learned potential PET-OMat, screening and relaxations of candidate slabs, 3 runs (at most 128 atoms): from 40 s (1 face) to 3.0 min (14 faces) on 16 vCPUs (Intel Xeon), summing to 4.3 min.", "r²SCAN relaxation in a fixed cell, 8 runs (cell with vacuum): from 16 s (24 atoms, 9 k-points, 5 steps) to 82 s (36 atoms, 36 k-points, 4 steps) on 16 vCPUs (Intel Xeon), summing to 5.2 min.", "r²SCAN single point, 9 runs: from 13 s (24 atoms, 16 k-points, cell with vacuum) to 2.0 min (36 atoms, 81 k-points, cell with vacuum) on 16 vCPUs (Intel Xeon), summing to 6.9 min.", "r²SCAN single point, 4 runs: from 13 s (12 atoms, 150 k-points) to 37 s (24 atoms, 16 k-points, cell with vacuum) on 4 vCPUs, summing to 89 s.", "r²SCAN single point with band energies, 2 runs (36 atoms, cell with vacuum): 76 s (81 k-points, bands at 16 k-points) and 1.8 min (25 k-points, bands at 20 k-points) on 16 vCPUs (Intel Xeon).", "r²SCAN single point with band energies, 2 runs (12 atoms, bands at 1 k-point): 10 s (36 k-points) and 15 s (72 k-points) on 4 vCPUs (Intel Xeon).", "HSE06 single point with band energies (12 atoms, 72 k-points, bands at 7 k-points): 50 s on 16 vCPUs (Intel Xeon).", "HSE06 single point, 3 runs (24 atoms, cell with vacuum): from 67 s (9 k-points) to 2.8 min (16 k-points) on 16 vCPUs (Intel Xeon), summing to 5.3 min.", "Together these used 7.0 vCPU-hours.", "These runs were for 3 cuts of its faces together."]}}